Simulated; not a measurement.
{"formula": "NdScO3", "space_group": "Pnma", "property": "the band gap in LAK, TASK, mTASK or HLE17, semilocal stand-ins for a hybrid", "method": {"name": "a meta-GGA made for gaps, starting from the crystal as relaxed in r²SCAN", "program": "VASP 6.6.1", "settings": {"functional": "TASK"}, "run_in": "TASK", "in_general": "Each meta-GGA is self-consistent on the ground state's structure and magnetic order, without spin–orbit coupling. In our tests against measured gaps, mean errors for s–p semiconductors and wide-gap insulators were: TASK +0.1 and −0.5 eV, mTASK +0.4 and +0.5, LAK −0.2 and −2.4, HLE17 −0.3 and −1.7, and r²SCAN −0.6 and −2.5. All were low for oxides with empty d shells, and TASK averaged −0.7 in oxides and fluorides. VASP gives the levels, and our own scripts find the band edges. Any check in GPAW calls Libxc through a wrapper of our own for LAK and HLE17, and makes some of its PAW files afresh.", "caveats": ["Our PAW files hold the 4f electrons of Nd in the core, as those of a trivalent ion, so its 4f moments and levels are left out unless a method treats that shell by name."]}, "values": {"band_gap_in_TASK_in_eV": 5.58, "excess_of_the_least_direct_gap_over_the_band_gap_in_TASK_in_eV": 0}, "structure": {"cell": {"a": 5.8, "b": 8.02, "c": 5.579}, "sites": [["Nd", "4c", 0.0562, 0.25, 0.4844], ["Sc", "4a", 0, 0, 0], ["O", "4c", 0.4602, 0.25, 0.6081], ["O", "8d", 0.2002, 0.5572, 0.6991]], "relaxed_in": "r²SCAN", "starting_structure": "a measured one from the Crystallography Open Database"}, "notes_on_the_results": {"notes": ["Band gap in TASK, by VASP, on the structure that r²SCAN gave: 5.58 eV, direct, at Γ.", "Band gap in r²SCAN itself, by our DFT code in the ground state: 4.92 eV, direct, at Γ."]}, "run_times": {"this_calculation": ["VASP, TASK ground state and band-edge search (20 atoms, 36 k-points): 7.8 min on 16 vCPUs (Intel Xeon)."]}}